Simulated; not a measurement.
{"formula": "LiEuGdS3", "space_group": "C2/m", "property": "Mössbauer parameters", "of": {"nucleus": "151Eu"}, "method": {"name": "r²SCAN", "program": "dft", "known_error": "In our tests its isomer shifts missed 26 measured ones by 1.3 mm/s on average, of a range of 14."}, "notes": ["The parameters are for atoms at rest. Velocities are for the γ ray of 21.54 keV. The coupling is eQVzz, for the ground level's tabulated quadrupole moment Q of +903 mb (Stone, IAEA, INDC(NDS)-0833, 2021).", "The isomer shift is against EuF₃, from the density at the nucleus by a straight line that is fitted to the measured shifts of 26 sites. It spreads the shifts of Eu(II) about half as widely again as they are measured. For Eu(III) it has held only in oxides and a fluoride. Beside Cl and Br, r²SCAN left that ion partly divalent, and its shift 4 mm/s too low. We haven't compared this nucleus's calculated couplings with measured ones.", "Spin–orbit coupling is left out, which can move the gradients at and beside Eu and Gd. In our tests it moved some heavy elements' by next to nothing, and Bi's in Bi₂Se₃ by over half.", "The gradients are those of the magnetic state, whose order, uneven filling of the orbitals or slight distortion can give a site a gradient or an asymmetry that the structure's symmetry forbids.", "In a metal, Eu that is really trivalent or of intermediate valence can come out too nearly divalent, with a shift that is several mm/s too low.", "The remaining notes are on the crystal's structure and ground state.", "r²SCAN can make the volume of a compound of divalent Eu 5% too small.", "r²SCAN can choose the wrong magnetic order in a metal."], "caution": "The crystal's structure or ground state is in some doubt; see the notes after the results.", "values": {"sites": {"Eu": {"isomer_shift_mm_per_s": -11.4, "quadrupole_coupling_mm_per_s": 6.94, "Vzz_1e21_V_per_m2": 5.52, "asymmetry": 0.43, "Vzz_axis": "at 82° to its shortest bond (to S)"}}}, "structure": {"cell": {"a": 16.961, "b": 3.942, "c": 8.215, "beta": 104.27}, "sites": [["Li", "4i", -0.0014, 0, 0.6982], ["Eu", "4i", 0.3663, 0, 0.9338], ["Gd", "4i", 0.3337, 0, 0.4076], ["S", "2a", 0, 0, 0], ["S", "2d", 0, 0.5, 0.5], ["S", "4i", 0.166, 0, 0.3529], ["S", "4i", 0.176, 0, 0.8265]], "relaxed_in": "r²SCAN", "starting_structure": "a calculated one from the Open Quantum Materials Database"}, "ground_state": {"method": "r²SCAN", "program": "dft", "energy_above_hull_meV_per_atom": 0, "magnetic_order": "antiferromagnetic", "kind_of_order_is_decided_in_this_method": false}, "notes_on_the_results": {"notes": ["No hyperfine field is given, since in our tests at Eu and Gd its contact part was 3 to 8 times the whole measured field.", "The remaining notes are on the crystal's structure and ground state.", "The magnetic order is undecided, since the lowest states are too close to rank with confidence.", "r²SCAN puts europium's filled 4f states too high, which often closes a gap. In that functional the crystal's electrons nearly fill whole bands, so the real one may well be a semiconductor."]}, "run_times": {"this_property": ["r²SCAN single point with electric field gradients, 3 runs (24 atoms, 378 k-points, spin-polarised): 63 min to 3.7 h each on 32 vCPUs, summing to 6.9 h.", "r²SCAN single point with electric field gradients, 2 runs (24 atoms, spin-polarised): 5.5 min (168 k-points) and 7.8 min (378 k-points) on 16 vCPUs (Intel Xeon).", "r²SCAN single point with electric field gradients, out of memory (24 atoms, 378 k-points, spin-polarised): 3 s on 32 vCPUs (Intel Xeon).", "r²SCAN single point with electric field gradients, with its SCF unconverged (24 atoms, 378 k-points, spin-polarised): 46 min on 16 vCPUs (Intel Xeon).", "Together these used 237 vCPU-hours."]}}